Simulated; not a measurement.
{"material": "anatase TiO₂ with 1 Ga for Ti and 1 V for Ti in 8 formula units, in the lowest arrangement found, stress-free", "wanted": "its permittivity, soft modes and gap, as a capacitor's dielectric", "series": ["anatase TiO₂ with 1 M for Ti and 1 V for Ti in 8 formula units, in the lowest arrangement found, stress-free: M changes", "anatase TiO₂ with 1 Ga for Ti in 8 formula units, made neutral, in the lowest arrangement found, stress-free: what makes it neutral changes", "anatase TiO₂ with 1 Ga for Ti and 1 M for Ti in 8 formula units, in the lowest arrangement found, stress-free: M changes", "anatase TiO₂ with n times 1 Ga for Ti and 1 V for Ti, in the lowest arrangement found, stress-free: the share changes"], "method": "Plane-wave PAW DFT in VASP 6.6.1 (a patched build, r10), at 0 K and without spin, in a neutral periodic cell, Ti₆GaVO₁₆. It has a cutoff of 600 eV, mostly the GW potentials, a correction for Pulay stress, and 8 k-points, moved a quarter of a step off Γ. The learned potential PET-MAD relaxed all 3 distinct arrangements of the added and missing atoms. It then searched for distortions from 40 shaken starts, and PBEsol relaxed its lowest 3 minima and went on from the lowest. As the cell repeats, its added Ga and V atoms form endless sheets of sites under 4 Å apart. Each functional relaxed the atoms and the lattice itself, and went on downhill wherever a vibration at Γ was unstable, alone or with a strain, whose stiffness was taken from the learned potential. So only distortions with this cell's period were tried. Force constants are by central differences: along all 69 directions in PBEsol, and along the soft and polar ones (16 in r²SCAN+rVV10 and 20 in the LDA) in the others, with PBEsol's between the rest. Optical permittivities and Born charges are by perturbation theory, which VASP doesn't have for meta-GGAs. So each permittivity that is labelled r²SCAN+rVV10 has that functional's structure and forces, but PBEsol's optical part and Born charges on that structure. For fields of 1 MV/cm, the atoms are relaxed at fixed strain under the field's forces on their zero-field Born charges, with the symmetry that the field leaves. Gaps are on a finer mesh through Γ. A hybrid's is for the r²SCAN+rVV10 structure, as PBEsol's gap there plus the hybrid's change from it on a coarse mesh. The dielectric-dependent hybrid is PBE0 with its share of exact exchange set to 1 over PBEsol's mean optical permittivity there. In r²SCAN+rVV10 the force on an atom of Ga has a numerical ripple as it crosses the real-space grid. That was measured by sliding the whole crystal rigidly, at one k-point, and taken off the force constants, though some of it remains in the structure and in the values in a field. ", "definitions": "Permittivities are relative and at fixed strain, for one domain with classical ions at 0 K, and have no part from moving walls, hopping defects or carriers. a, b and c are the conventional axes of the ideal anatase structure, as this cell deforms them. Where it shears them, values along a, b and c are along the three perpendicular directions that lie nearest to them. A mean is a third of the trace. A numerical range is for every force constant being 0.1 eV/Å² stiffer or softer, and a permittivity is given as over a value where a direction that carries a dipole is too flat to resolve. The permittivity between two fields is the change in electric displacement over the change in field, each applied to the relaxed cell. An axis's soft mode is the lowest transverse vibration that gives at least a tenth of the ions' permittivity along it, or else the one that gives most. Where several give about a tenth, a slight change in the forces can change which that is. A negative frequency is an imaginary one. A polar distortion is one that allows a polarisation which the ions on their ideal sites wouldn't, and may be only a dopant's off-centring. Shifts are from the nearest ideal sites, less the anions' mean shift. Their polarisation has no part from the electrons, and includes that of the atoms that move around a dopant or vacancy, which isn't ferroelectricity. Space groups hold within 0.012 Å, and coordinations are Hoppe's effective ones. A cell's framework is the bonds of the cations on Ti's sites, up to 1.3 times each one's mean length. The cell counts as its phase while it keeps most of the ideal framework's bonds, gains few others, and keeps roughly its shape, so it may be tilted, distorted, or rebuilt around a dopant.", "known_errors": ["Against measurements, where the first method is judged by marks that were set beforehand. In these checks alone, a cell with any polar distortion counts as having a 1/ε of 0, since none of the measured crystals is ferroelectric.", "1/ε of rutile, anatase, SnO₂ and GeO₂ at room temperature, in r²SCAN+rVV10, PBEsol and the LDA: 7 values are off by a mean 27%, 31% and 21%, or with signs −23%, −31% and −19% (mark 20%). That misses.", "1/ε of rutile, titanates and BaZrO₃ under 50 K, in r²SCAN+rVV10, PBEsol and the LDA: 6 values are off by a mean 32%, 49% and 31%, or with signs −27%, −49% and −2.7% (mark 20%). That misses.", "1/ε between undoped oxides or their axes, in r²SCAN+rVV10, PBEsol and the LDA: 20 changes are off by 23%, 24% and 26% of their mean size (mark 50%); the sign is right in 20, 20 and 20 of 20 (mark 80%). That passes. Scored again afterwards, with each polar cell's own permittivity: 20 changes are off by 24%, 26% and 26% of their mean size; the sign is right in 20, 19 and 20 of 20.", "1/ε with doping or alloying, in rutile, perovskites and MgO, where Al in rutile has only a sign, in r²SCAN+rVV10, PBEsol and the LDA: 7 changes are off by 132%, 122% and 136% of their mean size (mark 50%); the sign is right in 8, 5 and 7 of 10 (mark 80%). That misses. Scored again afterwards, with each polar cell's own permittivity: 7 changes are off by 62%, 72% and 63% of their mean size; the sign is right in 8, 6 and 7 of 10.", "SrTiO₃'s permittivity between ±1 MV/cm at room temperature, from a fit that is probably extrapolated, and which of two directions in rutile a field lowers more, in r²SCAN+rVV10, PBEsol and the LDA: 1 value is off by 39%, 54% and 17%, or with signs 39%, 54% and 17% (mark 30%); the sign is right in 1, 1 and 1 of 1 (mark 100%). That misses.", "Undoped oxides' soft modes at room temperature, in r²SCAN+rVV10, PBEsol and the LDA: 11 values are off by a mean 17%, 27% and 15%, or with signs −14%, −27% and −9% (mark 15%). That misses.", "Undoped oxides' lattice constants at room temperature, in r²SCAN+rVV10, PBEsol and the LDA: 12 values are off by a mean 0.2%, 0.3% and 1.2%, or with signs −0.2%, −0.3% and −1.2% (mark 0.5%). That passes.", "Undoped oxides' optical permittivity, which for the first method is PBEsol's on its structure, in r²SCAN+rVV10, PBEsol and the LDA: 7 values are off by a mean 15%, 16% and 15%, or with signs 15%, 16% and 15% (mark 10%). That misses.", "Undoped oxides' gaps, mostly optical ones, in HSE06, the dielectric-dependent hybrid, r²SCAN+rVV10, PBEsol and the LDA: 18 values are off by a mean 8%, 6%, 29%, 42% and 40%, or with signs −2.6%, 3.0%, −29%, −42% and −40% (mark 10%); 11 changes are off by 38%, 20%, 38%, 48% and 43% of their mean size (mark 50%); the sign is right in 10, 11, 10, 9 and 10 of 11 (mark 80%). That passes.", "A ferroelectric cell's permittivity is that of one frozen domain. So a dopant or strain that makes it more polar can lower it here, and yet raise it at room temperature, by bringing the Curie point nearer. No such permittivity has a check against measurements.", "A finer k-mesh moved a soft mode's force constant by up to 0.1 eV/Å² in rutile, anatase and SrTiO₃, which is about 3% of a permittivity of 100, and 30% of one of 1,000. Equivalent axes can differ by as much. Four cases were repeated whole on finer meshes, which moved their gaps by under 1%.", "In the first 63 repeats in Quantum ESPRESSO, with other potentials, PBEsol's 1/ε differed by a median 3%. Soft crystals differed more: KTaO₃'s permittivity was about 330 here and 2,500 there, and BaO's 109 and 75.", "A doped cell is one arrangement, and not an average over them. So the arrangement, and the cell's shape, can decide the sign of a change, and of a trend with the share.", "The learned potential slightly favours polar forms. Of the first 135 cells that were searched again from another seed, two ended lower, by 1 and 4 meV per formula unit. "], "static_permittivity_along_a_b_c": {"r²SCAN+rVV10": [65.7, 65.7, 30.4], "PBEsol": [62.7, 62.7, 31.5], "LDA": [50.4, 50.4, 29.2]}, "mean_static_permittivity": {"r²SCAN+rVV10": 53.9, "PBEsol": 52.3, "LDA": 43.3}, "optical_permittivity_along_a_b_c": {"PBEsol on the r²SCAN+rVV10 structure": [6.88, 6.88, 6.51], "PBEsol": [6.85, 6.85, 6.49], "LDA": [6.89, 6.89, 6.49]}, "along b (the most polarisable axis in PBEsol)": {"static_permittivity's_numerical_range": {"r²SCAN+rVV10": [63.4, 68.6], "PBEsol": [61.0, 64.6], "LDA": [49.5, 51.5]}, "permittivity_between_fields_of_±1_MV_per_cm": {"r²SCAN+rVV10": 64.3, "PBEsol": 61.6, "LDA": 50.0}, "polarisation_gained_in_each_field_uC_per_cm2": {"r²SCAN+rVV10": [5.61, 5.61], "PBEsol": [5.37, 5.37], "LDA": [4.33, 4.33]}, "energy_stored_in_each_field_J_per_cm3": {"r²SCAN+rVV10": [2.71, 2.71], "PBEsol": [2.66, 2.66], "LDA": [2.16, 2.16]}}, "soft_mode_along_a_b_c_per_cm": {"r²SCAN+rVV10": [59, 59, 314], "PBEsol": [119, 119, 302], "LDA": [245, 245, 319]}, "its_share_of_the_ions'_permittivity": {"r²SCAN+rVV10": [0.11, 0.11, 0.32], "PBEsol": [0.14, 0.14, 0.34], "LDA": [0.51, 0.51, 0.36]}, "the_cell's_lowest_and_highest_optical_vibration_per_cm": {"PBEsol": [60, 819]}, "gap_eV": {"r²SCAN+rVV10": 2.29, "PBEsol": 2.06, "LDA": 2.04, "HSE06": 3.43, "dielectric-dependent hybrid": 3.28}, "dielectric-dependent_hybrid's_share_of_exact_exchange": 0.148, "space_group": {"r²SCAN+rVV10": "P-42m", "PBEsol": "P-42m", "LDA": "P-42m"}, "a_b_c_A": {"r²SCAN+rVV10": [3.75, 3.75, 9.567], "PBEsol": [3.744, 3.744, 9.628], "LDA": [3.715, 3.715, 9.54]}, "angles_deg": {"r²SCAN+rVV10": [90.0, 90.0, 90.0], "PBEsol": [90.0, 90.0, 90.0], "LDA": [90.0, 90.0, 90.0]}, "volume_per_formula_unit_A3": {"r²SCAN+rVV10": 33.63, "PBEsol": 33.74, "LDA": 32.91}, "mean_polar_shift_of_Ti_along_a_b_c_A": {"r²SCAN+rVV10": [0.0, 0.0, 0.0], "PBEsol": [0.0, 0.0, 0.0], "LDA": [0.0, 0.0, 0.0]}, "what_explains_them_in_r²SCAN+rVV10": {"by_element": {"Ti": {"mean_bond_A": 1.942, "shortest_bond_A": 1.911, "coordination": 5.9, "largest_shift_A": 0.02, "mean_PBEsol_born_charge_along_a_b_c_e": [6.51, 6.51, 5.82]}, "Ga": {"mean_bond_A": 1.969, "shortest_bond_A": 1.937, "coordination": 6.0, "largest_shift_A": 0.0, "mean_PBEsol_born_charge_along_a_b_c_e": [4.61, 4.61, 3.4]}, "V": {"mean_bond_A": 1.867, "shortest_bond_A": 1.843, "coordination": 5.9, "largest_shift_A": 0.0, "mean_PBEsol_born_charge_along_a_b_c_e": [6.47, 6.47, 6.32]}, "O": {"largest_shift_A": 0.07, "mean_PBEsol_born_charge_along_a_b_c_e": [-3.13, -3.13, -2.79]}}, "framework's_bonds": {"ideal": 48, "lost": 0, "new": 0}, "valence_edge": {"over_the_mean_potential_at_the_oxygen_cores_eV": 122.46, "elements'_shares": {"O": 0.97}}, "conduction_edge": {"over_the_mean_potential_at_the_oxygen_cores_eV": 124.75, "elements'_shares": {"V": 0.77, "O": 0.13, "Ti": 0.08}}}, "changes": {"from": "anatase TiO₂, stress-free", "1000 over the mean static permittivity": {"r²SCAN+rVV10": -2.5, "PBEsol": -0.2, "LDA": 0.7, "methods_agree_on_the_sign": "no"}, "the permittivity between fields of ±1 MV/cm along the most polarisable axis": {"r²SCAN+rVV10": 7.0, "PBEsol": -1.0, "LDA": -3.1, "methods_agree_on_the_sign": "no"}, "the gap, in eV": {"r²SCAN+rVV10": -0.26, "PBEsol": -0.08, "LDA": -0.07, "HSE06": -0.26, "dielectric-dependent hybrid": -0.22, "methods_agree_on_the_sign": "yes"}}, "r²SCAN+rVV10_structure": {"cell_A": [[3.75, 3.75, 0.0], [3.75, -3.75, 0.0], [0.0, 0.0, -9.567]], "fractional_positions": {"Ti": "0.0000 0.5000 0.5000; 0.5000 0.0000 0.5000; 0.2481 0.2481 0.2482; 0.2481 0.7519 0.7518; 0.7519 0.2481 0.7518; 0.7519 0.7519 0.2482", "Ga": "0.0000 0.0000 0.0000", "V": "0.5000 0.5000 0.0000", "O": "0.0000 0.5000 0.2922; 0.0000 0.5000 0.7078; 0.0000 0.0000 0.7975; 0.5000 0.0000 0.2922; 0.2598 0.2598 0.0407; 0.2500 0.2500 0.4564; 0.5000 0.0000 0.7078; 0.0000 0.0000 0.2025; 0.2500 0.7500 0.5436; 0.2598 0.7402 0.9593; 0.5000 0.5000 0.7983; 0.7500 0.2500 0.5436; 0.7402 0.7402 0.0407; 0.7500 0.7500 0.4564; 0.7402 0.2598 0.9593; 0.5000 0.5000 0.2017"}}, "run_times": ["a search with the learned potential PET-MAD (24 atoms): 93 s on 16 vCPUs (AMD EPYC).", "PBEsol relaxation in VASP, 4 runs (24 atoms): 168 to 342 s each on 16 vCPUs (AMD EPYC).", "PBEsol forces on displaced atoms in VASP (24 atoms): 1,543 s on 16 vCPUs (AMD EPYC).", "r²SCAN+rVV10 relaxation in VASP (24 atoms): 973 s on 16 vCPUs (Intel Xeon).", "PBEsol permittivity and Born charges by perturbation theory in VASP, 2 runs (24 atoms): 931 to 965 s each on 16 vCPUs (AMD EPYC, Intel Xeon).", "r²SCAN+rVV10 forces on displaced atoms in VASP, 2 runs (24 atoms): 835 to 1,187 s each on 16 vCPUs (AMD EPYC).", "r²SCAN+rVV10 forces on a crystal that slides across the grid in VASP (24 atoms): 416 s on 16 vCPUs (Intel Xeon).", "r²SCAN+rVV10 relaxation under constant forces in VASP (24 atoms): 1,246 s on 16 vCPUs (AMD EPYC).", "r²SCAN+rVV10 levels on a fine mesh in VASP (24 atoms): 538 s on 16 vCPUs (AMD EPYC).", "PBEsol relaxation under constant forces in VASP (24 atoms): 217 s on 16 vCPUs (AMD EPYC).", "PBEsol levels on a fine mesh in VASP, 2 runs (24 atoms): 186 to 358 s each on 16 vCPUs (AMD EPYC, Intel Xeon).", "LDA relaxation in VASP (24 atoms): 194 s on 16 vCPUs (AMD EPYC).", "LDA forces on displaced atoms in VASP, 3 runs (24 atoms): 151 to 516 s each on 16 vCPUs (AMD EPYC, Intel Xeon).", "LDA permittivity and Born charges by perturbation theory in VASP (24 atoms): 793 s on 16 vCPUs (AMD EPYC).", "LDA relaxation under constant forces in VASP (24 atoms): 199 s on 16 vCPUs (AMD EPYC).", "LDA levels on a fine mesh in VASP (24 atoms): 302 s on 16 vCPUs (AMD EPYC).", "HSE06 single point in VASP (24 atoms): 758 s on 32 vCPUs (AMD EPYC).", "dielectric-dependent hybrid single point in VASP (24 atoms): 714 s on 32 vCPUs (AMD EPYC)."]}